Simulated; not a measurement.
{"material": "YSi on c-BN(001)", "family": "contacts to nitride semiconductors", "design": {"semiconductor": "c-BN", "face": "(001)", "contact": "YSi"}, "name": "YSi on c-BN(001)", "semiconductor": "c-BN", "semiconductor_face": "(001)", "contact": "YSi", "contact_structure": "CrB type", "contact_space_group": "Cmcm", "spin": "none, so any magnetic order is left out", "terminating_element": null, "segregated_element": null, "method": "Periodic cells of alternating semiconductor and contact, each with two interfaces and its own orientation of the contact, which takes the strain. The learned potential PET-MAD chose each cell's endings and arrangement. Our DFT code then relaxed all but the semiconductor's middle in r²SCAN (PAW, 480 eV). A barrier joins r²SCAN's Fermi level to the bulk's HSE06 band edges through the electrostatic potential in that middle, with spin–orbit coupling in the valence edge. It and the interface energy are means of the cell's two interfaces. The interface energy is against the bulk semiconductor and the strained contact, whose strain energy is the learned potential's, at the chemical potentials given, which are in the middle of any range that is left free, and against the pure element for any added atoms. That with no reservoir has each cell at the potentials that favour it least, of those that the two crystals allow. A relaxation has settled once its forces are under 0.12 eV/Å and the next step promises under 0.03 eV, or once they are under 0.35 eV/Å and two steps have gained under 0.03 eV.", "check_against_measurements": {"summary": "This method failed its comparison with measurements on such contacts. Against published electron barriers of 13 contacts on GaN and AlN, it was 1.16 eV off (root mean square), though studies of n-type and p-type layers differ by more than that among themselves. Within one study, the difference between two contacts was 1.00 eV off, which is worse than the 0.42 eV of predicting none. AlGaN₂, BN, most compounds and interface energies are unchecked. That comparison came before the search was made to favour stoichiometric faces, and a rerun of most of its cases was still worse than predicting none. The calculated gaps of GaN and AlN are 3.15 and 5.61 eV, against a measured 3.43 (Liu et al., MRS Proceedings) and 6.02 (Physical Review B 82, 075208, 2010). So these values are this method's, and aren't known to be a real contact's.", "properties": {}}, "notes": ["with one cell, the barrier is that of the arrangement found, and another search could give a different one", "every interface is clean and at 0 K; the search lets the outer 3 to 4 Å of each crystal mix, which for a reactive metal can take up most or all of the contact, as that may be only 11 Å thick", "the search is short and can miss the lowest arrangement, and the barriers have no image lowering or band bending", "the k-mesh is shifted to leave out the zone's centre, so states at a band's very edge aren't sampled; a negative barrier means that the Fermi level lies in the band, and its size is rough", "VASP supplied the band edges' small steps from the k-mesh to the true extrema, and the spin–orbit shift", "in choosing the cells, any more or less N than a stoichiometric face has was priced at whichever end of the semiconductor's range of chemical potentials favours it least"], "electron_barrier_eV": 3.3, "hole_barrier_eV": 2.48, "hse06_band_gap_eV": 5.78, "interface_energy_J_per_m2": 3.18, "interface_energy_with_no_reservoir_J_per_m2": 4.18, "values_are": "means over the cells", "cells_without_a_result": 0, "barrier_standard_error_eV": 0.65, "barrier_standard_error_is": "from the difference between a cell's two interfaces", "chemical_potentials_against_the_elements_eV": {"B": -1.32, "N": -1.32, "Y": -0.92, "Si": -0.92}, "cells": [{"contact_face": "(010)", "contact_strains_percent": [5.2, -5.8], "area_angstrom2": 32.6, "formula": "B46N47Si9Y12", "electron_barrier_eV": 3.3, "hole_barrier_eV": 2.48, "interface_energy_J_per_m2": 3.18, "rough_electron_barriers_at_the_semiconductors_upper_and_lower_faces_from_the_field_in_its_middle_eV": [3.95, 2.65], "k_mesh": [6, 6, 1], "largest_force_eV_per_angstrom": 0.194, "relaxation_settled": true, "thickest_mixed_layer_angstrom": 0.0, "contact_atoms": 21, "contact_atoms_over_3.6_angstrom_from_the_semiconductors": 15, "structure_from_the_learned_potential": {"lattice_angstrom": [[2.555, 5.11, 0.0], [-5.11, 2.555, 0.0], [-1.517, 2.628, 32.013]], "species": ["Y", "Y", "Y", "Y", "B", "N", "N", "N", "N", "B", "B", "B", "B", "B", "N", "N", "N", "N", "N", "B", "B", "B", "B", "B", "N", "N", "N", "N", "N", "B", "B", "B", "B", "B", "N", "N", "N", "N", "N", "B", "B", "B", "B", "B", "N", "N", "N", "N", "N", "B", "B", "B", "B", "B", "N", "N", "N", "N", "N", "B", "B", "B", "B", "B", "N", "N", "N", "N", "N", "B", "B", "B", "B", "B", "N", "N", "N", "N", "N", "B", "B", "B", "B", "B", "N", "N", "N", "N", "N", "B", "B", "B", "B", "B", "N", "N", "N", "Si", "Y", "Y", "Y", "Y", "Si", "Si", "Si", "Si", "Y", "Y", "Y", "Y", "Si", "Si", "Si", "Si"], "cartesian_positions_angstrom": [[-2.707, 2.448, -11.906], [1.151, 3.73, -11.849], [-0.114, 1.214, -9.47], [-1.464, 4.99, -9.352], [1.141, 3.817, -9.094], [0.707, 5.036, -8.43], [-1.263, 2.736, -8.165], [-3.89, 2.367, -8.158], [-3.756, 5.208, -8.154], [-2.545, 2.549, -7.388], [-0.068, 2.625, -7.261], [0.103, 5.108, -7.129], [-4.831, 2.502, -7.097], [-2.741, 5.129, -7.091], [-0.002, 1.267, -6.36], [0.007, 6.383, -6.336], [-2.572, 3.846, -6.325], [-0.004, 3.844, -6.292], [-2.566, 6.395, -6.277], [-1.274, 1.273, -5.415], [-1.291, 3.836, -5.402], [-3.827, 3.838, -5.396], [-1.252, 6.383, -5.386], [1.265, 3.842, -5.359], [-1.275, 2.553, -4.526], [-3.828, 2.558, -4.517], [-1.277, 5.113, -4.509], [1.269, 2.554, -4.509], [1.28, 5.114, -4.504], [0.001, 5.112, -3.589], [-2.55, 2.553, -3.603], [-2.557, 5.11, -3.595], [0.006, 0.004, -3.594], [-0.003, 2.553, -3.599], [0.0, 6.387, -2.71], [-2.555, 3.832, -2.71], [-2.555, 6.387, -2.71], [0.0, 1.278, -2.71], [0.0, 3.832, -2.71], [1.278, 3.832, -1.807], [-1.278, 1.278, -1.807], [-1.278, 3.832, -1.807], [-1.278, 6.387, -1.807], [-3.832, 3.832, -1.807], [1.278, 5.11, -0.903], [-1.278, 2.555, -0.903], [-1.278, 5.11, -0.903], [-3.832, 2.555, -0.903], [-3.832, 5.11, -0.903], [-2.555, 5.11, 0.0], [0.0, 0.0, 0.0], [0.0, 2.555, 0.0], [0.0, 5.11, 0.0], [-2.555, 2.555, 0.0], [-2.555, 6.387, 0.903], [0.0, 1.278, 0.903], [0.0, 3.832, 0.903], [0.0, 6.387, 0.903], [-2.555, 3.832, 0.903], [-1.278, 3.832, 1.807], [-1.278, 6.387, 1.807], [-3.832, 3.832, 1.807], [1.278, 3.832, 1.807], [-1.278, 1.278, 1.807], [-1.278, 5.11, 2.71], [-3.832, 2.555, 2.71], [-3.832, 5.11, 2.71], [1.278, 5.11, 2.71], [-1.278, 2.555, 2.71], [0.0, 2.552, 3.616], [-0.001, 5.11, 3.607], [-2.553, 2.557, 3.609], [-2.554, 5.116, 3.608], [0.001, -0.004, 3.609], [-0.003, 6.385, 4.512], [-2.563, 3.84, 4.51], [-0.001, 3.832, 4.519], [0.005, 1.267, 4.518], [-2.56, 6.396, 4.519], [-1.296, 3.825, 5.377], [-1.272, 1.249, 5.391], [-1.288, 6.405, 5.4], [1.283, 3.831, 5.418], [-3.822, 3.838, 5.427], [-1.27, 2.53, 6.273], [-1.305, 5.12, 6.275], [-3.819, 2.57, 6.332], [1.287, 2.565, 6.349], [1.277, 5.109, 6.33], [-0.032, 4.996, 7.075], [-2.531, 2.456, 7.115], [-0.028, 2.498, 7.22], [-2.531, 5.239, 7.262], [-5.091, 2.596, 7.393], [-0.205, 3.921, 8.1], [-0.002, 1.33, 8.162], [-2.462, 6.426, 8.188], [-1.917, 3.62, 8.717], [-0.476, 6.162, 9.371], [1.065, 2.71, 9.565], [-1.701, 3.747, 11.84], [2.165, 5.11, 11.912], [-0.436, 6.319, 12.507], [0.896, 2.534, 12.636], [-1.022, 1.882, 14.136], [-2.307, 5.713, 14.125], [0.244, 4.444, 14.87], [-3.574, 3.149, 14.864], [-1.029, 1.871, 17.162], [-2.294, 5.725, 17.162], [0.254, 4.43, 17.895], [-3.575, 3.169, 17.89], [2.178, 5.073, 19.496], [-1.662, 3.806, 19.413]]}, "structure_relaxed_in_r2scan": {"lattice_angstrom": [[2.555, 5.11, 0.0], [-5.11, 2.555, 0.0], [-1.466, 2.546, 32.023]], "species": ["Y", "Y", "Y", "Y", "B", "N", "N", "N", "N", "B", "B", "B", "B", "B", "N", "N", "N", "N", "N", "B", "B", "B", "B", "B", "N", "N", "N", "N", "N", "B", "B", "B", "B", "B", "N", "N", "N", "N", "N", "B", "B", "B", "B", "B", "N", "N", "N", "N", "N", "B", "B", "B", "B", "B", "N", "N", "N", "N", "N", "B", "B", "B", "B", "B", "N", "N", "N", "N", "N", "B", "B", "B", "B", "B", "N", "N", "N", "N", "N", "B", "B", "B", "B", "B", "N", "N", "N", "N", "N", "B", "B", "B", "B", "B", "N", "N", "N", "Si", "Y", "Y", "Y", "Y", "Si", "Si", "Si", "Si", "Y", "Y", "Y", "Y", "Si", "Si", "Si", "Si"], "cartesian_positions_angstrom": [[-2.694, 2.526, -12.003], [1.143, 3.782, -11.876], [-0.14, 1.235, -9.478], [-1.47, 5.137, -9.414], [1.112, 3.823, -9.129], [0.677, 5.046, -8.464], [-1.265, 2.708, -8.169], [-3.9, 2.364, -8.177], [-3.71, 5.21, -8.207], [-2.544, 2.549, -7.384], [-0.07, 2.634, -7.264], [0.075, 5.108, -7.163], [-4.834, 2.497, -7.105], [-2.721, 5.121, -7.114], [0.003, 1.267, -6.365], [0.017, 6.38, -6.345], [-2.585, 3.844, -6.329], [0.007, 3.844, -6.308], [-2.567, 6.389, -6.284], [-1.273, 1.273, -5.434], [-1.292, 3.839, -5.43], [-3.832, 3.833, -5.41], [-1.246, 6.378, -5.406], [1.264, 3.844, -5.382], [-1.278, 2.557, -4.532], [-3.826, 2.552, -4.514], [-1.279, 5.111, -4.512], [1.27, 2.556, -4.509], [1.28, 5.115, -4.506], [0.0, 5.111, -3.605], [-2.549, 2.554, -3.612], [-2.558, 5.11, -3.605], [0.002, 0.001, -3.606], [-0.006, 2.554, -3.61], [0.0, 6.387, -2.71], [-2.555, 3.832, -2.71], [-2.555, 6.387, -2.71], [0.0, 1.278, -2.71], [0.0, 3.832, -2.71], [1.278, 3.832, -1.807], [-1.278, 1.278, -1.807], [-1.278, 3.832, -1.807], [-1.278, 6.387, -1.807], [-3.832, 3.832, -1.807], [1.278, 5.11, -0.903], [-1.278, 2.555, -0.903], [-1.278, 5.11, -0.903], [-3.832, 2.555, -0.903], [-3.832, 5.11, -0.903], [-2.555, 5.11, 0.0], [0.0, 0.0, 0.0], [0.0, 2.555, 0.0], [0.0, 5.11, 0.0], [-2.555, 2.555, 0.0], [-2.555, 6.387, 0.903], [0.0, 1.278, 0.903], [0.0, 3.832, 0.903], [0.0, 6.387, 0.903], [-2.555, 3.832, 0.903], [-1.278, 3.832, 1.807], [-1.278, 6.387, 1.807], [-3.832, 3.832, 1.807], [1.278, 3.832, 1.807], [-1.278, 1.278, 1.807], [-1.278, 5.11, 2.71], [-3.832, 2.555, 2.71], [-3.832, 5.11, 2.71], [1.278, 5.11, 2.71], [-1.278, 2.555, 2.71], [0.004, 2.555, 3.622], [-0.001, 5.105, 3.614], [-2.556, 2.555, 3.614], [-2.558, 5.11, 3.614], [0.002, 0.001, 3.614], [-0.0, 6.384, 4.504], [-2.555, 3.834, 4.514], [-0.006, 3.83, 4.522], [0.011, 1.274, 4.52], [-2.561, 6.392, 4.508], [-1.296, 3.829, 5.414], [-1.264, 1.248, 5.404], [-1.296, 6.407, 5.403], [1.282, 3.835, 5.434], [-3.811, 3.831, 5.449], [-1.281, 2.532, 6.299], [-1.3, 5.128, 6.277], [-3.816, 2.563, 6.344], [1.285, 2.571, 6.368], [1.289, 5.103, 6.32], [-0.018, 5.149, 7.102], [-2.539, 2.295, 7.147], [-0.035, 2.485, 7.203], [-2.511, 5.258, 7.268], [-5.096, 2.599, 7.382], [-0.199, 4.029, 8.158], [-0.027, 1.34, 8.173], [-2.448, 6.441, 8.2], [-1.9, 3.637, 8.725], [-0.399, 6.188, 9.365], [1.072, 2.721, 9.504], [-1.636, 3.777, 11.845], [2.193, 5.067, 11.959], [-0.353, 6.339, 12.464], [0.929, 2.518, 12.575], [-0.99, 1.853, 14.134], [-2.268, 5.704, 14.15], [0.268, 4.417, 14.867], [-3.527, 3.139, 14.849], [-1.007, 1.858, 17.15], [-2.22, 5.705, 17.148], [0.312, 4.399, 17.826], [-3.535, 3.155, 17.873], [2.232, 5.066, 19.539], [-1.617, 3.778, 19.466]]}}], "notes_on_the_results": {"notes": ["the search could add or remove atoms at the chemical potentials given, as if from a reservoir, and the interface energy includes what that gained; had the two crystals been their only source, with pure elements left over, the same cells would give 4.18 J/m², or less if those elements reacted in turn"]}, "run_times": ["structure search with the learned potential PET-MAD (114 atoms): 793 s on 16 vCPUs (AMD EPYC).", "r²SCAN relaxation in our DFT code (114 atoms): 145 s on 16 vCPUs (AMD EPYC).", "r²SCAN single point in our DFT code (114 atoms): 221 s on 16 vCPUs (AMD EPYC)."]}